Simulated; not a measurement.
{"formula": "Ca4Sb2S", "space_group": "I-42d", "property": "second-order optical susceptibility", "method": {"name": "r²SCAN perturbation theory to third order, for the electrons at low frequency with the ions held, on the structure from r²SCAN+rVV10", "program": "The DFT code, with our own scripts for the figures over directions", "known_error": "In our tests on CdTe, ZnGeP₂, GaAs and ZnO, whose gaps in r²SCAN are under 1.5 eV, the largest entries were 1.2, 1.2, 1.35 and 3.2 times those measured with infrared light (ZnO's by Zu et al., arXiv:2304.14532), and a smaller entry was far rougher."}, "notes": ["The response has local fields but no excitons, and keeps r²SCAN's own gap, which is about 1.5 eV on its k-mesh, though a mesh can miss the band edges.", "d is half of χ⁽²⁾, in Voigt's notation with x, y and z along a, b and c. Symmetry, and Kleinman's at low frequency, gives the entries that aren't listed, and all change sign in the inverted crystal.", "A powder's d is Kurtz and Perry's root mean square over orientations, which ignores phase matching. The largest d is a size, without its sign.", "A direction in square brackets is a lattice vector's.", "The values leave out spin–orbit coupling.", "The remaining notes are on the crystal's structure and ground state.", "The gap in r²SCAN+rVV10 is typically 20 to 30% too narrow, by our tests.", "With spin–orbit coupling a gap in r²SCAN+rVV10 is usually too narrow, so it needn't be nearer the real one than the gap without."], "structure": {"cell": {"a": 9.103, "c": 9.419}, "sites": [["Ca", "16e", 0.071, 0.1903, 0.3041], ["Sb", "8d", 0.3724, 0.25, 0.125], ["S", "4a", 0, 0, 0]], "relaxed_in": "r²SCAN+rVV10", "starting_structure": "a calculated one from the Materials Project"}, "values": {"powder_d_pm_per_V": 2.78, "largest_d_with_pump_and_harmonic_polarised_alike_pm_per_V": 3.8, "light_polarised_for_that_d": "along [111]", "d_pm_per_V": {"d14": -3.29}, "refractive_indices_for_light_polarised": {"across c": 2.821, "along c": 2.886}, "miller_ratio_pm_per_V": 0.008}, "ground_state": {"method": "r²SCAN+rVV10", "program": "dft", "energy_above_hull_meV_per_atom": 68, "magnetic_order": "none"}, "notes_on_the_results": {"notes": ["Miller's ratio is the powder's d over the cube of the mean linear susceptibility. The run bounds its own numerical error at 0.01 pm/V in an entry of d."]}, "run_times": {"this_property": ["r²SCAN DFPT Raman tensors and χ⁽²⁾ with their ground state (14 atoms, 3×3×3 k-mesh, 5×5×5 k-mesh for the density and further k-points of its own for the field's response): 5.8 min on 16 vCPUs (Intel Xeon)."]}}